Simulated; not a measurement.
{"formula": "Ti3V5O16", "space_group": "Cm", "property": "orbital make-up of the electronic states", "method": {"name": "r²SCAN+U (U = 1.4 eV on Ti and 1 eV on V), with Löwdin's projections of the states", "program": "our DFT code", "known_error": "In our tests on eleven compounds of Cr to Ni, VASP's U, which acts on other orbitals than our DFT code's, gave the d states 1 to 9 points more of the valence edge, in one made the lowest empty state another band's, and moved the d states' centre up by up to 0.4 eV and the anion's p down by up to 0.6 in the five where those were compared, while another choice of orbitals often changes a share by 10 to 60% of itself."}, "notes": ["Our DFT code projects the states on free atoms' orbitals, made orthogonal by Löwdin's method, and our own script averages over energy, so counts and shares are approximate.", "A shell's centre is the mean energy of the middle 80% of its filled states, over all its element's atoms, and its marks are the means around their 10% and 90% points. Its count includes its share of the bonds, so a formally empty shell has one too.", "What a shell has below the lowest energy that is counted, as in the 2s bands of N, O and F, is left out, so its count can be short.", "Energies are from the valence-band top, and states are counted down to −12 eV. A shell may have gaps between its marks, so its centre is a mean and needn't be a level. Weight in a distant band can pull a mark far out, and the centre too.", "The U lowers the filled states of the shell that it acts on and raises the empty ones, so these figures depend on its size.", "The shares of the highest filled and the lowest empty state are means over any states that are degenerate with them. Those within 0.3 eV can differ, since a flatter band nearby can outweigh that state.", "The rest of the states lies in shells that aren't named, such as most elements' outer s, or in no orbital, as between the atoms. Most metals' empty p shells aren't projected on, so their neighbours' counts and shares take in part of that weight.", "The remaining notes are on the crystal's structure and ground state.", "r²SCAN+U can choose the wrong magnetic order, or give one to a crystal that really has none.", "A U can give moments to a compound with one d electron that really has none, as it does the metal SrVO₃, and VO₂, whose ions really pair."], "caution": "The crystal's structure or ground state is in some doubt; see the notes after the results.", "values": {"filled_shells": {"Ti 3d": {"electrons_per_atom": 1.9, "centre_eV": -4.6, "lower_mark_eV": -6.0, "upper_mark_eV": -2.5}, "V 3d": {"electrons_per_atom": 2.9, "centre_eV": -3.65, "lower_mark_eV": -6.0, "upper_mark_eV": -0.3}, "O 2p": {"electrons_per_atom": 4.8, "centre_eV": -3.87, "lower_mark_eV": -5.8, "upper_mark_eV": -2.0}}, "shares_within_0.3_eV_of_the_valence_band_top_percent": {"V 3d": 69, "O 2p": 27, "Ti 3d": 2, "the rest": 2}, "shares_within_0.3_eV_of_the_conduction_band_bottom_percent": {"V 3d": 81, "O 2p": 13, "Ti 3d": 5, "the rest": 1}, "shares_of_the_highest_filled_state_percent": {"V 3d": 65, "O 2p": 33, "Ti 3d": 1, "the rest": 2}, "shares_of_the_lowest_empty_state_percent": {"V 3d": 82, "O 2p": 14, "Ti 3d": 3, "the rest": 2}, "other_spins_edge_below_the_valence_band_top_eV": 1.58, "other_spins_edge_above_the_conduction_band_bottom_eV": 0.71, "top_and_bottom_have_opposite_spins": false}, "structure": {"cell": {"a": 10.065, "b": 5.903, "c": 8.844, "beta": 90.06}, "sites": [["Ti", "2a", 0, 0, 0], ["Ti", "4b", 0.0727, 0.2489, 0.4904], ["V", "2a", 0.3281, 0, 0.4883], ["V", "2a", 0.4974, 0, 0.2101], ["V", "2a", 0.8193, 0, 0.7108], ["V", "4b", 0.2522, 0.2495, 0.9837], ["O", "2a", 0.1586, 0, 0.3869], ["O", "2a", 0.1657, 0, 0.8862], ["O", "2a", 0.3439, 0, 0.095], ["O", "2a", 0.4938, 0, 0.603], ["O", "2a", 0.6345, 0, 0.3569], ["O", "2a", 0.6857, 0, 0.8599], ["O", "2a", 0.8321, 0, 0.1004], ["O", "2a", 0.989, 0, 0.5984], ["O", "4b", 0.0855, 0.2564, 0.0951], ["O", "4b", 0.2491, 0.2583, 0.5955], ["O", "4b", 0.398, 0.2876, 0.8613], ["O", "4b", 0.4197, 0.2086, 0.3596]], "relaxed_in": "r²SCAN+U (U = 1.4 eV on Ti and 1 eV on V)", "starting_structure": "a calculated one from the Alexandria database"}, "ground_state": {"method": "r²SCAN+U", "program": "our DFT code", "energy_above_hull_meV_per_atom": 120, "magnetic_order": "ferromagnetic"}, "notes_on_the_results": {"notes": ["The remaining notes are on the crystal's structure and ground state.", "Started from a learned potential's guess instead, DFT relaxes the crystal into another form, with space group P1 and 11.05 Å³ per atom, which is 6 meV per atom lower, and which the energy above the hull doesn't count.", "The electrons with a U may settle in several states, and this is the lowest that a search found in this cell."]}, "run_times": {"this_property": ["Our DFT code, r²SCAN+U single point with density of states (24 atoms, 144 k-points, 847-point k-mesh for the density of states, spin-polarised): 4.0 min on 16 vCPUs (AMD EPYC)."]}}